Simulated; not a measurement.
{"formula": "Ti3Rh4Al8", "space_group": "Fm-3m", "property": "relaxed structure and formation energy", "method": {"name": "r²SCAN", "program": "dft", "known_error": "On alloys and other crystals with few anions or none in our tests, it missed measured formation enthalpies by 0.05 eV per atom and volumes by 1.5% on average. Its competing phases and elements may have used any of our builds. Put on one zero, their energies agreed within 0.13 meV per atom in nine of ten, but about one magnetic run in fifty ended in another state."}, "notes": ["A learned potential took the relaxation's first steps, and DFT finished it. No distortion of lower symmetry was looked for, except any that an order of spins or orbitals brings, so the crystal may be unstable against one.", "The hull is built from a list of measured and predicted phases of these elements, in the same method. Most of those were relaxed by a learned potential and then loosely by DFT, which in a few left the potential's cell as it was.", "In our tests the cohesive energies of 22 transition metals missed by 0.4 eV per atom on average, and a compound carries its elements' errors in proportion.", "The states at the Fermi level are averaged over about 0.1 eV.", "A label such as Rh1 counts that element's sites, in the structure's order.", "The formation energy is relative to ω-Ti (lower in r²SCAN than its usual form), fcc Rh and fcc Al.", "Our list of phases has no other structure of this formula, so none was compared."], "caution": "Some of these results are doubtful; see the notes after them.", "values": {"formation_energy_eV_per_atom": -0.838, "energy_above_hull_meV_per_atom": 22, "cohesive_energy_eV_per_atom": 5.14, "band_gap_eV": 0.0, "states_at_fermi_level_per_eV_per_atom": 0.35, "unenhanced_sommerfeld_coefficient_mJ_per_K2_per_mol_of_atoms": 0.82, "density_g_per_cm3": 5.79, "volume_Å3_per_atom": 14.74, "magnetic_order": "antiferromagnetic", "kind_of_order_is_decided_in_this_method": false, "net_moment_μB_per_formula_unit": 0.0, "dimensions_of_bonding": 3, "is_polar": false, "nearest_neighbours_Å": {"Rh–Al": 2.48, "Ti–Rh": 2.53}, "neighbours": {"Ti": "5 Rh (1 at 2.53 and 4 at 3.06 Å) and 8 Al (4 at 2.76 and 4 at 2.91 Å)", "Rh1": "6 Ti at 2.53 Å [octahedron]", "Rh2": "8 Al at 2.54 Å [cube]", "Rh3": "8 Al (4 at 2.48 and 4 at 2.65 Å) and 4 Ti at 3.06 Å [icosahedron]", "Al1": "3 Rh at 2.48 Å, 6 Al (3 at 2.75 and 3 at 3.18 Å) and 3 Ti at 2.76 Å", "Al2": "4 Rh (1 at 2.54 and 3 at 2.65 Å), 6 Al (3 at 2.75 and 3 at 2.93 Å) and 3 Ti at 2.91 Å"}, "shortest_distances_of_other_pairs_Å": {"Ti–Ti": 3.58}, "lowest_mixture_of_other_formulas": [{"formula": "Ti8Rh7Al15", "space_group": "Imm2", "share_of_atoms": 0.625, "formation_energy_eV_per_atom": -0.83, "structure_is_from": "the Materials Project"}, {"formula": "RhAl", "space_group": "Pm-3m", "share_of_atoms": 0.242, "formation_energy_eV_per_atom": -1.167, "structure_is_from": "the Materials Project"}, {"formula": "TiAl3", "space_group": "I4/mmm", "share_of_atoms": 0.133, "formation_energy_eV_per_atom": -0.44}], "energy_above_that_mixture_meV_per_atom": 22}, "structure": {"cell": {"a": 12.094}, "sites": [["Ti", "24e", 0.2094, 0, 0], ["Rh", "4a", 0, 0, 0], ["Rh", "4b", 0.5, 0.5, 0.5], ["Rh", "24d", 0, 0.25, 0.25], ["Al", "32f", 0.1571, 0.1571, 0.1571], ["Al", "32f", 0.3788, 0.3788, 0.3788]], "relaxed_in": "r²SCAN", "before_relaxation": {"source": "a calculated one from the Alexandria database", "space_group": "Fm-3m", "cell": {"a": 12.167}, "sites": [["Ti", "24e", 0.2106, 0, 0], ["Rh", "4a", 0, 0, 0], ["Rh", "4b", 0.5, 0.5, 0.5], ["Rh", "24d", 0, 0.25, 0.25], ["Al", "32f", 0.1555, 0.1555, 0.1555], ["Al", "32f", 0.3785, 0.3785, 0.3785]]}}, "notes_on_the_results": {"notes": ["The magnetic order is undecided, since the lowest states are too close to rank with confidence. Only some starts reach its moments, and DFT often gives such a metal moments that the real one lacks, so this one's may not be real."]}, "run_times": {"relaxation_and_ground_state": ["The learned potential PET-MAD, first guess at the structure, which DFT may not use (30 atoms): 15 s on 4 vCPUs (AMD EPYC).", "r²SCAN single point, 6 runs (30 atoms): from 20 s (4×4×4 k-mesh, light settings) to 63 s (4×4×4 k-mesh, spin-polarised, light settings) on 4 vCPUs (Intel Xeon), summing to 4.3 min.", "r²SCAN single point, 10 runs: from 14 s (30 atoms, 6×6×6 k-mesh) to 1.9 min (60 atoms, 108 k-points, spin-polarised) on 16 vCPUs (Intel Xeon), summing to 9.9 min.", "r²SCAN relaxation, 2 runs (30 atoms, 5×5×5 k-mesh): 9 s (2 steps) and 18 s (5 steps) on 16 vCPUs (Intel Xeon).", "r²SCAN single point with band energies (60 atoms, 108 k-points, bands at 39 k-points, spin-polarised): 3.6 min on 16 vCPUs (Intel Xeon).", "Together these used 4.0 vCPU-hours."]}}